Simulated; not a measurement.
{"formula": "CaV2O6", "space_group": "C2/m", "property": "elastic stiffness", "method": {"name": "r²SCAN, from the stresses under strains of about 1% with the atoms relaxed, at 0 K", "program": "dft", "known_error": "In our tests of r²SCAN on semiconductors and insulators without moments, the bulk modulus was typically 6% from the measured one (167 crystals), and the shear modulus 4%, mostly too high (57)."}, "notes": ["The constants are the independent ones, in Voigt's notation, with x along a and y in the plane of a and b.", "The first three moduli are a polycrystal's, as Hill's means of Reuss's and Voigt's bounds, and they give the sound speeds and the Debye temperature. The hydrostatic bulk modulus is a single crystal's, in the limit of zero pressure. The minimum conductivity is Cahill's estimate of what vibrations alone would carry in the same solid fully disordered, at high temperature, and isn't the crystal's.", "An elastically stable crystal can still have unstable vibrations.", "The remaining notes are on the crystal's structure and ground state.", "A crystal with this formula and space group has been made, but this one began from another, predicted structure, and needn't have the same arrangement of atoms.", "In our tests on thirteen oxides of pentavalent V, the gap in r²SCAN was from 13% narrower than the measured one to 30% wider, and more often wider."], "caution": "Some of these results are doubtful; see the notes after them.", "values": {"bulk_modulus_GPa": 62.2, "shear_modulus_GPa": 43.4, "young_modulus_GPa": 106, "poisson_ratio": 0.22, "elastically_stable": true, "elastic_constants_GPa": {"C11": 96.7, "C12": 57.8, "C13": 33.5, "C22": 217, "C23": 46.5, "C33": 104, "C44": 61.3, "C55": 43.7, "C66": 52.2, "C15": -11.4, "C25": -18.5, "C35": -42.5, "C46": 15.8}, "density_g_per_cm3": 3.57, "hydrostatic_bulk_modulus_GPa": 47.3, "bulk_modulus_bounds_GPa": [47.3, 77.0], "shear_modulus_bounds_GPa": [36.7, 50.1], "universal_anisotropy_index": 2.5, "bulk_over_shear_modulus": 1.43, "young_moduli_along_x_y_z_GPa": [76.4, 175, 55.5], "linear_compressibilities_along_x_y_z_per_TPa": [6.84, 1.27, 13.0], "longitudinal_sound_speed_km_per_s": 5.8, "transverse_sound_speed_km_per_s": 3.49, "mean_sound_speed_km_per_s": 3.86, "debye_temperature_K": 498, "minimum_lattice_thermal_conductivity_W_per_m_K": 1.3}, "measured": ["Measured: bulk modulus 49.1 GPa (powder, high-pressure synchrotron X-ray diffraction)."], "structure": {"cell": {"a": 9.358, "b": 3.579, "c": 7.126, "beta": 111.8}, "sites": [["Ca", "2a", 0, 0, 0], ["V", "4i", 0.1883, 0, 0.6384], ["O", "4i", 0.0308, 0, 0.6928], ["O", "4i", 0.3026, 0, 0.4349], ["O", "4i", 0.3318, 0, 0.8645]], "relaxed_in": "r²SCAN", "starting_structure": "a calculated one from the Alexandria database"}, "ground_state": {"method": "r²SCAN", "program": "dft", "energy_above_hull_meV_per_atom": 7, "magnetic_order": "none"}, "notes_on_the_results": {"notes": ["The crystal is so anisotropic that its polycrystal's moduli are only a rough guide.", "The remaining notes are on the crystal's structure and ground state.", "The crystal lies 7 meV per atom above another structure of this formula, one from the Materials Project in space group C2/m too but 14% larger in volume."]}, "run_times": {"this_property": ["r²SCAN relaxation in a fixed cell for the elastic constants, 9 runs (9 atoms, 180 k-points): from 5 s (2 steps) to 13 s (6 steps) on 16 vCPUs (AMD EPYC), summing to 83 s."]}}